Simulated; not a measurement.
{"formula": "La2Ir2CuSi3", "space_group": "Amm2", "property": "electric field gradients and quadrupole couplings", "method": {"name": "r²SCAN", "program": "dft", "known_error": "These runs use's own PAW data, which differ from the ground state's."}, "notes": ["The gradients are for atoms at rest. Vzz is the tensor's principal value of largest size. A coupling is the size of eQVzz/h, for the isotope's tabulated quadrupole moment Q (Stone, IAEA, INDC(NDS)-0833, 2021). A site's number counts its element's sites in the structure's order.", "Spin–orbit coupling is left out, which can move the gradients at and beside Ir. In our tests it moved some heavy elements' by next to nothing, and Bi's in Bi₂Se₃ by over half."], "caution": "Some of these results are doubtful; see the notes after them.", "values": {"sites": {"La1": {"Vzz_1e21_V_per_m2": -1.17, "asymmetry": 0.96, "isotope": "139La", "quadrupole_coupling_size_MHz": 5.82, "highest_NQR_line_MHz": 1.12}, "La2": {"Vzz_1e21_V_per_m2": 11.8, "asymmetry": 0.33, "isotope": "139La", "quadrupole_coupling_size_MHz": 59.0, "highest_NQR_line_MHz": 12.5}, "Ir1": {"Vzz_1e21_V_per_m2": -7.36, "asymmetry": 0.18, "Vzz_axis": "along c", "isotope": "191Ir", "quadrupole_coupling_size_MHz": 145, "highest_NQR_line_MHz": 73.1}, "Ir2": {"Vzz_1e21_V_per_m2": -7.47, "asymmetry": 0.22, "Vzz_axis": "along c", "isotope": "191Ir", "quadrupole_coupling_size_MHz": 147, "highest_NQR_line_MHz": 74.3}, "Cu": {"Vzz_1e21_V_per_m2": 9.67, "asymmetry": 0.14, "isotope": "63Cu", "quadrupole_coupling_size_MHz": 51.4, "highest_NQR_line_MHz": 25.8}, "Si1": {"Vzz_1e21_V_per_m2": -0.67, "asymmetry": 0.66}, "Si2": {"Vzz_1e21_V_per_m2": 1.3, "asymmetry": 0.0}, "Si3": {"Vzz_1e21_V_per_m2": 3.2, "asymmetry": 0.18}}}, "structure": {"cell": {"a": 4.13, "b": 4.176, "c": 17.437}, "sites": [["La", "2a", 0, 0, 0], ["La", "2b", 0.5, 0, 0.2078], ["Ir", "2a", 0, 0, 0.3531], ["Ir", "2b", 0.5, 0, 0.8538], ["Cu", "2a", 0, 0, 0.6382], ["Si", "2a", 0, 0, 0.7807], ["Si", "2b", 0.5, 0, 0.4254], ["Si", "2b", 0.5, 0, 0.5694]], "relaxed_in": "r²SCAN", "starting_structure": "a calculated one, made by putting other elements into a structure from the Materials Project or the Crystallography Open Database and relaxing it with the learned potential PET-OMat"}, "ground_state": {"method": "r²SCAN", "program": "dft", "energy_above_hull_meV_per_atom": 0, "magnetic_order": "none"}, "notes_on_the_results": {"notes": ["By Löwdin's projections in the DFT code, Ir1's d orbitals hold 8.04 electrons, and dxy + dx²−y² − (dxz + dyz)/2 − dz² is −0.15, with z along the axis of Vzz; Ir2's d orbitals hold 8.05 electrons, and dxy + dx²−y² − (dxz + dyz)/2 − dz² is −0.18, with z along the axis of Vzz. These counts move charge from anions to cations, so they compare only between sites with like neighbours, and to about 0.03 electron. A positive imbalance makes Vzz more positive, but uneven p orbitals, which aren't counted, often outweigh it.", "The gradient at Ir1 and Ir2 is less sure than the known error says.", "At La1, La2, Cu, Si1, Si2 and Si3, a coarser mesh of k-points may change the gradient by up to a quarter, or by 0.04 × 10²¹ V/m² where it is small.", "Where the asymmetry is near 1, Vzz's sign and axis say little."]}, "run_times": {"this_property": ["r²SCAN single point with electric field gradients (8 atoms, 2,700 k-points): 6.0 min on 4 vCPUs (Intel Xeon).", "r²SCAN single point with electric field gradients on a coarser k-mesh as a check (8 atoms, 1,200 k-points): 41 s on 4 vCPUs (Intel Xeon).", "r²SCAN single point (8 atoms, 576 k-points): 52 s on 4 vCPUs (AMD EPYC).", "Together these used 30 vCPU-minutes."]}}